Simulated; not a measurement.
{"formula": "Ir2Ga", "space_group": "C2/m", "property": "plasma frequency and Fermi velocity", "method": {"name": "r²SCAN", "program": "The DFT code and BoltzTraP2 26.3.1", "known_error": "In our tests on 28 metals, its plasma frequencies missed the measured ones by 13% in the median and were mostly too high, most of all in the magnets Fe and FeSn, at 1.7 and 2.6 times the measured."}, "notes": ["BoltzTraP2 interpolated the bands from 5127 irreducible k-points. The sums over the Fermi surface are at 300 K, without spin–orbit coupling. The plasma frequency is Drude's, unscreened. All electrons are taken to have one mean free path λ, which isn't calculated. Correlations that make electrons heavier are left out."], "caution": "The crystal's structure or ground state is in some doubt; see the notes after the results.", "structure": {"cell": {"a": 13.17, "b": 2.801, "c": 4.626, "beta": 91.35}, "sites": [["Ir", "2a", 0, 0, 0], ["Ir", "2d", 0, 0.5, 0.5], ["Ir", "4i", 0.1711, 0, 0.3685], ["Ga", "4i", 0.3419, 0, 0.1195]], "relaxed_in": "r²SCAN", "starting_structure": "a calculated one from the Alexandria database"}, "values": {"plasma_frequency_eV": 4.89, "rms_fermi_velocity_1e5_m_per_s": 4.8, "resistivity_times_mean_free_path_1e-16_ohm_m2": 10.9, "lowest_plasma_frequency_eV": 3.79, "highest_plasma_frequency_eV": 5.76, "resistivity_times_mean_free_path_along_best_axis_1e-16_ohm_m2": 8.5, "resistivity_times_mean_free_path_along_worst_axis_1e-16_ohm_m2": 14.2}, "ground_state": {"method": "r²SCAN", "program": "dft", "energy_above_hull_meV_per_atom": 47, "magnetic_order": "none"}, "notes_on_the_results": {"notes": ["The plasma frequency is 5.76 eV along b, 4.92 at 18° from c and 3.79 at 18° from the normal to the bc plane, with a root mean square of 4.89. On their own k-mesh, these sums have 0.56 states per eV and atom at the Fermi level.", "The resistivity times λ is 8.50 × 10⁻¹⁶ Ω m² along b, 11.5 at 35° from [10−1] and 14.2 at 17° from [101], with a harmonic mean of 10.9.", "The remaining notes are on the crystal's structure and ground state.", "Another structure of this formula, one from Alexandria in space group P2/m, lies 15 meV per atom below the crystal."]}, "run_times": {"this_property": ["r²SCAN single point with band energies (6 atoms, 540 k-points, bands at 262 k-points): 18 s on 4 vCPUs (AMD EPYC).", "r²SCAN single point with band energies, 8 runs (6 atoms, 540 k-points): from 8 s (bands at 320 k-points) to 15 s (bands at 1,709 k-points) on 16 vCPUs (AMD EPYC), summing to 91 s.", "BoltzTraP2, band interpolation and Boltzmann transport, 3 runs (6 atoms, 7 bands): from 7 s (262 irreducible k-points) to 16 s (1,782 irreducible k-points) on 4 vCPUs (Intel Xeon), summing to 31 s.", "BoltzTraP2, band interpolation and Boltzmann transport (6 atoms, 7 bands, 5,127 irreducible k-points): 56 s on 32 vCPUs (AMD EPYC).", "Together these used 57 vCPU-minutes."]}}